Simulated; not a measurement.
{"formula": "Ca6Co5O15", "space_group": "C2", "property": "refractive index and optical absorption", "method": {"name": "r²SCAN+U by independent particles, moved to HSE06's gap, without excitons, local fields, phonons or spin–orbit coupling", "program": "dft", "known_error": "We have no test on magnets, and in our tests on 54 other crystals with direct gaps over 1.2 eV, it missed the refractive index measured below the gap by 3% on average."}, "notes": ["In a magnet one shift for all transitions is crude, and those within an ion's own shell, which colour many such crystals, are missing.", "The onsets share the error of HSE06's gap. In our tests on 44 magnetic insulators of 3d metals, HSE06 missed the measured gap, mostly an edge of absorption, by 0.7 eV on average, and was usually too wide.", "Coordinates of k are in the reciprocal axes of the conventional cell.", "The remaining notes are on the crystal's structure and ground state.", "In our tests on oxides, the gap in r²SCAN with a U missed measured ones by 0.5 eV on average, and was about as often too wide as too narrow.", "r²SCAN+U can choose the wrong magnetic order, or give one to a crystal that really has none.", "With a U, an order of the d orbitals can distort a crystal far more than it really does."], "caution": "The crystal's structure or ground state is in some doubt; see the notes after the results.", "structure": {"cell": {"a": 9.75, "b": 9.067, "c": 6.657, "beta": 95.07}, "sites": [["Ca", "2a", 0, 0, 0], ["Ca", "2b", 0, 0.8336, 0.5], ["Ca", "4c", 0.1503, 0.2978, 0.809], ["Ca", "4c", 0.1806, 0.4646, 0.3554], ["Co", "2a", 0, 0.6395, 0], ["Co", "4c", 0.0994, 0.1443, 0.4], ["Co", "4c", 0.202, 0.6432, 0.8017], ["O", "2b", 0, 0.3052, 0.5], ["O", "4c", 0.0388, 0.5289, 0.7813], ["O", "4c", 0.0737, 0.7903, 0.8432], ["O", "4c", 0.08, 0.0628, 0.6605], ["O", "4c", 0.1224, 0.2378, 0.1479], ["O", "4c", 0.1917, 0.6127, 0.0712], ["O", "4c", 0.194, 0.9846, 0.2818], ["O", "4c", 0.2156, 0.7125, 0.5341]], "relaxed_in": "r²SCAN+U (U = 2.3 eV on Co)", "starting_structure": "a guess, made by putting other elements into another crystal's structure, and relaxing or resizing it with learned potentials"}, "values": {"refractive_index_at_long_wavelengths": 2.28, "electronic_permittivity": 5.18, "refractive_index_at_589_nm": 2.44, "refractive_index_at_589_nm_by_polarisation": {"at 41° from c": 2.32, "along b": 2.33, "at 36° from a": 2.65}, "birefringence_at_long_wavelengths": 0.259, "birefringence_at_589_nm": 0.33, "abbe_number": null, "onset_of_direct_absorption_at_1_per_μm_eV": 2.62, "onset_above_band_gap_eV": 0.05, "onset_of_direct_absorption_at_10_per_μm_eV": 3.25, "direct_absorption_at_589_nm_per_μm": 0, "efficiency_of_an_ideal_solar_cell_0.5_μm_thick_by_direct_absorption_percent": 9.5}, "ground_state": {"method": "r²SCAN+U", "program": "dft", "energy_above_hull_meV_per_atom": 35, "magnetic_order": "ferrimagnetic", "kind_of_order_is_decided_in_this_method": false}, "notes_on_the_results": {"notes": ["Every transition is moved up by 1.17 eV, which makes the least direct gap 2.62 eV, as in HSE06. The band gap in HSE06 is 2.57 eV, and without phonons nothing is absorbed between the two.", "The transition across r²SCAN+U's least direct gap, at a point near k = (0.64, 0, −0.31), is forbidden or nearly so: its Kane energy 2|p|²/m is under 0.01 eV. The first transition at that point whose mean Kane energy is 1 eV or more lies 2.80 eV higher.", "The polarisations' onsets lie close together: their spread, from where one reaches 1 per μm to where all do, is 0.01 eV.", "Up to 10 eV, the mean ε₂, smoothed by 0.1 eV, has peaks of 0.70 at 2.8 eV, 5.8 at 4.4 eV and 5.4 at 5.2 eV.", "The mean index rises by 0.2084 from 656 to 486 nm, for an Abbe number of 6.9, which doesn't count, since the crystal absorbs at or near those wavelengths.", "Sunlight (AM1.5G) offers 5.4 mA/cm² above the band gap of 2.57 eV, of which a film 500 nm thick on a mirror, with no reflection at its front, absorbs 4.6 by direct transitions. With only the radiative loss of a perfect absorber with that gap, a film's efficiency would be 9.5%.", "The remaining notes are on the crystal's structure and ground state.", "The crystal's relaxation began in space group R32 with 26 atoms in the primitive cell, and didn't keep that symmetry.", "The magnetic order is undecided, since the lowest states are too close to rank with confidence."]}, "run_times": {"this_property": ["HSE06 single point with band energies (26 atoms, 30 k-points, bands at 7 k-points, spin-polarised): 2.1 min on 16 vCPUs (AMD EPYC).", "r²SCAN+U single point with independent-particle optics (26 atoms, 128 k-points, 241 bands, k·p interpolation between the k-points, spin-polarised): 3.2 min on 16 vCPUs (AMD EPYC).", "r²SCAN+U single point with independent-particle optics (26 atoms, 128 k-points, 1 k-point for the optics, 88 empty bands, spin-polarised): 4.1 min on 16 vCPUs (AMD EPYC).", "Together these used 2.5 vCPU-hours."]}}